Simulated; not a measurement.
{"formula": "RhSF", "space_group": "P3m1", "property": "point defect", "of": {"defect": "O on F's site"}, "method": {"name": "HSE06 supercell at one k-point, with the atoms held where r²SCAN+rVV10 left them after a search in PBEsol, and corrected for its size", "program": "VASP 6.6.1, with our DFT code for the band gap and the permittivities, and pydefect 0.10.1 for the correction"}, "notes": ["Charges from +1 to −1 were calculated, in a supercell of 54 atoms whose images lie 9.8 Å apart. There, at one mean-value k-point, away from Γ, VASP relaxed eight defect structures with PBEsol, and then, with r²SCAN+rVV10, the best at each charge that the defect held. A relaxation stops, often at its first step in the second functional, once it is predicted to gain under 4 meV more in the first or 8 meV in the second, and that gain is counted. One that runs out of steps may have up to 50 meV left. The size correction (after Kumagai and Oba) uses a static permittivity of 5.0 to 17.5 by axis.", "Only the nearest neighbours are listed, so longer bonds may be left out.", "The remaining notes are on the crystal's structure and ground state.", "In our tests on compounds of Rh, Ir, Pd, Pt or Au with oxygen or a halogen, the gap in r²SCAN+rVV10 was typically 30 to 50% narrower than HSE06's, which may itself be too wide."], "structure": {"cell": {"a": 3.276, "c": 4.817}, "sites": [["Rh", "1a", 0, 0, 0], ["S", "1b", "1/3", "2/3", 0.2467], ["F", "1c", "2/3", "1/3", 0.7524]], "relaxed_in": "r²SCAN+rVV10", "starting_structure": "a guess, made by putting other elements into another crystal's structure, and relaxing or resizing it with learned potentials"}, "values": {"host_band_gap_eV": 2.05, "stable_charges": [0, -1], "transition_levels": [{"charges": "0/-1", "above_valence_band_eV": 0.76, "below_conduction_band_eV": 1.29}]}, "ground_state": {"method": "r²SCAN+rVV10", "program": "our DFT code", "energy_above_hull_meV_per_atom": 0, "magnetic_order": "none"}, "notes_on_the_results": {"notes": ["VASP then ran HSE06 on two of the defect's structures and on the perfect cell, with the atoms held. Those are the states that were stable in r²SCAN or might become so, and the hybrid hasn't tested any other charge. The valence-band top is the perfect cell's highest level, moved by r²SCAN's step from its k-point to the true top, and the gap of 2.0 eV is HSE06's by our DFT code.", "As the Fermi level rises through the gap, the defect's charge goes from 0 to −1. (0/−1) lies 0.76 eV above the valence-band top and 1.29 eV below the conduction-band bottom. No positive state was found to be stable in the gap.", "Counting from the valence-band top, the study from r²SCAN+rVV10's energies, in the same gap, has (0/−1) at 0.86 eV.", "At a charge of −1, it has 3 Rh at 2.12 Å, where F had 3 Rh at 2.24 Å. At a charge of 0, with one unpaired electron and 50% of the atoms' spin on one O, it has 3 Rh at 2.08 Å, where F had 3 Rh at 2.24 Å, and lies 0.3 Å off the site."], "on_the_method": {"known_error": "Only two deep acceptors' levels were checked, which were 0.06 and 0.13 eV deeper than measured."}}, "run_times": {"this_property": ["Our DFT code, r²SCAN single point, 2 runs (3 atoms): 3 s (972 k-points) and 4 s (240 k-points) on 4 vCPUs.", "Our DFT code, r²SCAN single point with band energies, 3 runs (3 atoms, 240 k-points): from 3 s (bands at 17 k-points) to 6 s (bands at 193 k-points) on 4 vCPUs (AMD EPYC), summing to 13 s.", "Our DFT code, HSE06 single point with band energies (3 atoms, 384 k-points, bands at 3 k-points): 14 s on 16 vCPUs (Intel Xeon).", "Our DFT code, r²SCAN single point with band energies (3 atoms, 450 k-points, bands at 4 k-points): 7 s on 4 vCPUs (Intel Xeon).", "Our DFT code, r²SCAN DFPT Γ-point phonons, permittivity and Born charges with their ground state (3 atoms, 384 k-points, further k-points of its own for the field's response): 19 s on 4 vCPUs (Intel Xeon).", "pydefect, finite-size charge corrections, 14 runs: 2 s each on 4 vCPUs, summing to 28 s.", "Its runs, timed or not, include those on the perfect crystal, and the semilocal search for the defect's structures."]}}